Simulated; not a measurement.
{"formula": "TaW2MoB4", "space_group": "Pmm2", "property": "Bader charges", "method": {"name": "r²SCAN, with Bader's analysis of the density", "program": "our DFT code", "known_error": "In our tests on over 100 crystals, our DFT code's and VASP's mean charges of an element differed by 0.01 e in the median, and by about 0.3 e at most, in perchlorates, where our DFT code's match a calculation with all the electrons."}, "notes": ["Sites are numbered by element in the order of the structure's list, and are given only where an element's atoms differ by 0.05 e or more.", "A Bader charge is not an oxidation state: in a salt it's usually smaller, and in an alloy it also counts how the atoms share the space.", "Our own script averages the atoms' charges, and gives any maximum of the density on a bond between two like atoms of a non-metal or metalloid to those atoms.", "Electrons between the atoms, as in an electride, count as an atom's unless the density has a maximum there.", "The values leave out spin–orbit coupling."], "values": {"mean_charges_e": {"Ta": 1.33, "W": 0.7, "Mo": 0.75, "B": -0.87}, "charges_of_unlike_sites_e": {"W1": 0.79, "W2": 0.61, "B1": -0.84, "B2": -0.87, "B3": -0.76, "B4": -1.01}, "mean_basin_volumes_Å3": {"Ta": 11.8, "W": 13.4, "Mo": 12.4, "B": 8.3}}, "structure": {"cell": {"a": 3.094, "b": 3.191, "c": 8.541}, "sites": [["Ta", "1a", 0, 0, 0], ["W", "1c", 0.5, 0, 0.2923], ["W", "1d", 0.5, 0.5, 0.7869], ["Mo", "1b", 0, 0.5, 0.5008], ["B", "1a", 0, 0, 0.7053], ["B", "1b", 0, 0.5, 0.2079], ["B", "1c", 0.5, 0, 0.5838], ["B", "1d", 0.5, 0.5, 0.0902]], "relaxed_in": "r²SCAN", "starting_structure": "a calculated one, made by putting other elements into a structure from the Materials Project or the Crystallography Open Database and relaxing it with the learned potential PET-OMat"}, "ground_state": {"method": "r²SCAN", "program": "our DFT code", "energy_above_hull_meV_per_atom": 13, "magnetic_order": "none"}, "run_times": {"this_property": ["Our DFT code, r²SCAN single point with Bader charges (8 atoms, 968 k-points): 37 s on 4 vCPUs (AMD EPYC)."]}}